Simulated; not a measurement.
{"formula": "RbNa2BiF6", "space_group": "R3", "property": "refractive index and optical absorption", "method": {"name": "r²SCAN by independent particles, moved to HSE06's gap, without excitons, local fields, phonons or spin–orbit coupling", "program": "dft", "known_error": "In our tests on 54 crystals with direct gaps over 1.2 eV, it missed the refractive index measured below the gap by 3% on average, while Abbe numbers were about a quarter too high, and absorption near the edge was often only half the measured."}, "notes": ["If p, d or f levels of Bi form a band edge, spin–orbit coupling mixes them, which can shrink the spread between polarisations.", "The onsets share the error of HSE06's gap. In our tests on 56 compounds of Tl, Pb or Bi, HSE06 without spin–orbit coupling missed the measured gap by 0.5 eV on average, and was usually too wide.", "Coordinates of k are in the reciprocal axes of the conventional cell.", "The remaining notes are on the crystal's structure and ground state.", "Without spin–orbit coupling, the gap in r²SCAN of a compound of Pb, Bi or Po can be far wider than the real one, as it is in PbTe and Bi₂Te₃.", "With spin–orbit coupling a gap in r²SCAN is usually too narrow, so it needn't be nearer the real one than the gap without."], "caution": "Some of these results are doubtful; see the notes after them.", "structure": {"cell": {"a": 6.12, "c": 15.097}, "sites": [["Rb", "3a", 0, 0, 0], ["Na", "3a", 0, 0, 0.2307], ["Na", "3a", 0, 0, 0.7443], ["Bi", "3a", 0, 0, 0.526], ["F", "9b", 0.0327, 0.3322, 0.8164], ["F", "9b", 0.1232, 0.7416, 0.2953]], "relaxed_in": "r²SCAN", "starting_structure": "a calculated one from the Alexandria database"}, "values": {"refractive_index_at_long_wavelengths": 1.52, "electronic_permittivity": 2.32, "refractive_index_at_589_nm": 1.54, "refractive_index_at_589_nm_by_polarisation": {"across c": 1.55, "along c": 1.52}, "birefringence_at_long_wavelengths": 0.02, "birefringence_at_589_nm": 0.022, "abbe_number": 47, "onset_of_direct_absorption_at_1_per_μm_eV": 6.38, "onset_above_band_gap_eV": 0.05, "onset_of_direct_absorption_at_10_per_μm_eV": 6.68, "direct_absorption_at_589_nm_per_μm": 0, "efficiency_of_an_ideal_solar_cell_0.5_μm_thick_by_direct_absorption_percent": 0.0}, "ground_state": {"method": "r²SCAN", "program": "dft", "energy_above_hull_meV_per_atom": 16, "magnetic_order": "none"}, "notes_on_the_results": {"notes": ["Every transition is moved up by 0.94 eV, which makes the least direct gap 6.37 eV, as in HSE06. The band gap in HSE06 is 6.32 eV, and without phonons nothing is absorbed between the two.", "The transition across r²SCAN's least direct gap, at the zone-boundary point k = (0, 0, 1.5), is allowed: its Kane energy 2|p|²/m is 1.56 eV, as a mean over polarisations (0.00 across c and 4.7 along c).", "Some polarisation reaches 1 per μm at 6.37 eV, and at 6.67 eV all of them do, a spread of 0.29 eV. By axis, it is first reached at 6.67 eV across c and 6.37 eV along c.", "Up to 13 eV, the mean ε₂, smoothed by 0.1 eV, has peaks of 2.5 at 6.9 eV, 2.5 at 7.6 eV, 2.3 at 9.5 eV and 0.96 at 11.1 eV.", "Spin–orbit coupling, which is left out, narrows the least direct gap by 0.59 eV, and may move the onsets by as much."]}, "run_times": {"this_property": ["HSE06 single point with band energies (10 atoms, 3×3×3 k-mesh, bands at 5 k-points): 12 s on 16 vCPUs (AMD EPYC).", "r²SCAN single point with independent-particle optics (10 atoms, 5×5×5 k-mesh, 76 bands, k·p interpolation between the k-points): 19 s on 4 vCPUs (AMD EPYC).", "r²SCAN single point with independent-particle optics (10 atoms, 5×5×5 k-mesh, 1 k-point for the optics, 21 empty bands): 11 s on 4 vCPUs (AMD EPYC).", "Together these used 5.2 vCPU-minutes."]}}